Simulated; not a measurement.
{"formula": "Fe3Sn2", "space_group": "Pnma", "property": "Mössbauer parameters", "of": {"nucleus": "119Sn"}, "method": {"name": "r²SCAN", "program": "dft", "known_error": "In our tests its isomer shifts missed 27 measured ones by 0.12 mm/s on average, and its splittings were typically a quarter off, and too large for tin(II)."}, "notes": ["The parameters are for atoms at rest. Velocities are for the γ ray of 23.87 keV. The splitting has the sign of eQVzz, for the excited level's tabulated quadrupole moment Q of −132 mb (Stone, IAEA, INDC(NDS)-0833, 2021). A site's number counts its element's sites in the structure's order.", "The hyperfine field rests on the calculated magnetic order, leaves out its orbital and dipolar parts, and isn't given as a value. At Sb in Pd₂MnSb it was 15% too large (Phys. Rev. C 13, OSTI 7362589).", "The isomer shift is against CaSnO₃ or SnO₂, from the density at the nucleus by a straight line that is fitted to the measured shifts of 27 sites. How well it ranks similar crystals hasn't been tested.", "Spin–orbit coupling is left out, which can move the gradients at and beside Sn. In our tests it moved some heavy elements' by next to nothing, and Bi's in Bi₂Se₃ by over half.", "The gradients are those of the magnetic state, whose order, uneven filling of the orbitals or slight distortion can give a site a gradient or an asymmetry that the structure's symmetry forbids.", "The remaining notes are on the crystal's structure and ground state.", "r²SCAN puts the magnetic metals Cr, Fe and Co too low in energy beside many of their compounds, so one that has been made can seem unstable, most of all where that element is among its competing phases. r²SCAN puts grey tin, the reference for Sn, about 0.1 eV per atom too far below white tin, the metal (against the real difference in Mehl et al., arXiv:2010.07168). So a metal's formation energy can be about 0.1 eV too high for each Sn atom, as our fit to measured intermetallics also finds, with a wide scatter. That changes its energy above the hull only where elemental Sn is a competing phase.", "r²SCAN can give a metal moments that are too large, or that the real one lacks, and can choose the wrong order."], "caution": "The crystal's structure or ground state is in some doubt; see the notes after the results.", "structure": {"cell": {"a": 7.304, "b": 5.263, "c": 8.407}, "sites": [["Fe", "4c", 0.0899, 0.25, 0.1298], ["Fe", "8d", 0.2217, 0.5127, 0.8732], ["Sn", "4c", 0.396, 0.25, 0.6455], ["Sn", "4c", 0.4456, 0.25, 0.0844]], "relaxed_in": "r²SCAN", "starting_structure": "a guess, made by putting other elements into another crystal's structure, and relaxing or resizing it with learned potentials"}, "values": {"sites": {"Sn1": {"isomer_shift_mm_per_s": 1.67, "quadrupole_splitting_mm_per_s": -1.04, "Vzz_1e21_V_per_m2": 12.5, "asymmetry": 0.17, "Vzz_axis": "at 90° to its shortest bond (to Fe)", "contact_hyperfine_field_T": null}, "Sn2": {"isomer_shift_mm_per_s": 1.75, "quadrupole_splitting_mm_per_s": 1.53, "Vzz_1e21_V_per_m2": -17.6, "asymmetry": 0.55, "Vzz_axis": "at 33° to its shortest bond (to Fe)", "contact_hyperfine_field_T": null}}, "mean_isomer_shift_mm_per_s": 1.71}, "ground_state": {"method": "r²SCAN", "program": "dft", "energy_above_hull_meV_per_atom": 89, "magnetic_order": "ferromagnetic"}, "notes_on_the_results": {"notes": ["At Sn1 the calculation gives a contact hyperfine field of +1.4 T, counted as positive along the crystal's net spin moment.", "At Sn2 the calculation gives a contact hyperfine field of +2.4 T, counted as positive along the crystal's net spin moment.", "By Löwdin's projections, Sn1's valence shell holds 1.51 s and 3.18 p electrons, of which the p orbital along the axis of Vzz holds 0.96 electrons, and the two across it 1.11 each on average; Sn2's valence shell holds 1.49 s and 3.04 p electrons, of which the p orbital along the axis of Vzz holds 1.17 electrons, and the two across it 0.94 each on average. These counts move charge from anions to cations, so they compare only between sites with like neighbours, and to about 0.03 electron. In our tests such counts followed large changes of a gradient, but not always those of about 10%. In a few test crystals an s electron was worth about +3.6 mm/s of shift, and a p electron −0.4.", "The remaining notes are on the crystal's structure and ground state.", "Another structure of this formula, one from the Materials Project in space group R-3m, lies 18 meV per atom below the crystal."]}, "run_times": {"this_property": ["r²SCAN single point with electric field gradients, 2 runs (20 atoms, spin-polarised): 2.0 min (280 k-points) and 4.5 min (588 k-points) on 16 vCPUs (Intel Xeon).", "r²SCAN single point (20 atoms, 280 k-points, spin-polarised): 2.2 min on 16 vCPUs (Intel Xeon).", "Together these used 2.3 vCPU-hours."]}}